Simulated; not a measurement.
{"step": "CH4* → CH3* + H*", "face": "β-Mo₂N(001)", "about": "Part of a network of reactions for the thermal atomic layer deposition of Mo2N on itself. The slab was cut from the crystal at rev-vdW-DF2's lattice (a = 4.244, c = 7.987 Å), and is 10.3 Å thick, with its lowest 67% of atoms held and Mo and N outermost. In rev-vdW-DF2 it had the lowest surface energy of 12 endings with the film's own formula, of 8 low-index faces that aren't polar, each in its smallest cell. In rev-vdW-DF2's tests of this slab with Cl, CO and an adatom, a finer k-mesh than the energies' moved an energy of adsorption by up to 0.03 eV (1.3%), a wider cell (where the site was the same) by 0.01 eV (0.4%), and more held layers by 0.01 eV (0.6%), where the percentages are of those energies' mean size. In rev-vdW-DF2 3.5% of the bulk crystal's phonon modes are imaginary, down to 125i cm⁻¹, so it may distort, though this slab didn't. By that functional's static energies this ending would take up more N wherever the film is stable, so a lone fragment here binds to a face that would probably be partly covered. Vibrations are taken on a rigid slab, so by the reduced mass the stretch of a bond to one of its N, other than H's, can be a quarter or more too low. The film is taken to be this form of the crystal, though it may grow in another, or be amorphous.", "method": "Plane-wave PAW DFT in our DFT code. rev-vdW-DF2 made the structures and vibrations, from starts that learned potentials proposed, and r²SCAN+rVV10, optB88-vdW and RPBE are single points on those structures. optB88-vdW is close kin to rev-vdW-DF2, so their agreement shows little, and RPBE has no dispersion, so it binds large fragments too weakly. A star marks what is adsorbed. Each fragment is alone in its cell on a clean face, where a film that grows is crowded and rough. Energies are electronic, with no zero-point energy unless they say so. The slab is Mo72N36, with its lowest 72 atoms held, in a cell of 1.08 nm² by 27.5 Å, with a dipole correction. Its k-mesh is 2×2 shifted for structures and 3×3 shifted for energies, which are extrapolated from a Gaussian smearing of 0.2 eV. Each energy had a search for lower electronic states. rev-vdW-DF2's also tested for a magnet, and the other methods have spin only where it found one. Wavenumbers are with the slab held still, so by the reduced mass the stretch of a bond to one of its atoms is too low, by up to about half where that atom is much the lighter. Reactants and products are each at their lowest found, and apart, from runs that aren't among those timed here. Free molecules and solids were relaxed in rev-vdW-DF2 too, in cells and meshes of their own, and each method has one cutoff for them and the slab. Atoms count as bonded within 1.22 times the sum of their covalent radii plus 0.1 Å, and hollows of different stacking aren't told apart.", "search": "The learned potential PET-MAD began 18 scans and 40 guesses with the bonds half made, and refined the lowest, which it also tried at 24 other places. Another learned potential climbed from 32 copies of the lowest tops. DFT tried 3 of the lowest paths, and a lower one may exist. Moves between sites and conformers are taken to be faster than the step. One calculator jumped between all these structures, which is the likely cause of any warning on its trajectory's energy.", "known_errors": ["Against 15 barriers of small molecules on Ru, Rh, Ir and NiAl, derived from measurements (three are those of functionals that match molecular beams, one of them RPBE), the mean absolute error was 0.41 eV (46% of the mean size) in rev-vdW-DF2, 0.50 (55%) in r²SCAN+rVV10, 0.35 (39%) in optB88-vdW and 0.16 (18%) in RPBE. On average rev-vdW-DF2 put the 7 from the gas 0.56 eV (77%) too low, the 5 splittings on the surface 0.29 eV (31%) too low and the 3 recombinations 0.28 eV (22%) too high. In rev-vdW-DF2, 29 differences between them of over 0.2 eV (0.87 on average) were 58% off, and 86% had the right sign. So rev-vdW-DF2 missed our pass mark (0.2 eV and 25%, with differences under 50% off and 85% right in sign). RPBE met it. Trends between faces are barely tested. No measured case had a halogen, a precursor or a large ligand, or was on Mo or a silicide.", "A random 162 steps were searched again on PET-MAD alone, about three times as hard and from another seed. In rev-vdW-DF2 its top was over 0.1 eV lower (about 14% of a typical barrier) in 24, and that much higher in 11. Only 10 of the lower ones were converged saddles that lead to the products, and those were at most 0.5 eV lower.", "As a test of the program alone, VASP made r²SCAN+rVV10 single points on the same structures for 1099 steps of smaller fragments without spin. Its barriers differed from our DFT code's by a mean 0.004 eV (0.6% of their mean size), and by at most 0.03."], "outcome": "The top is a saddle that was converged on DFT's forces, with a negative curvature along its mode. DFT relaxations from its two sides gave the structures before and after it. Those could stop at 0.05 eV/Å, so either may be a shelf and no true minimum.", "top_above_the_reactants_eV": {"rev-vdW-DF2": 0.75, "r²SCAN+rVV10": 0.81, "optB88-vdW": 0.82, "RPBE": 0.9, "range": "0.15 eV, 18% of their mean size (0.07 eV without RPBE)"}, "top_above_the_free_molecule_eV": {"rev-vdW-DF2": 0.54, "r²SCAN+rVV10": 0.51, "optB88-vdW": 0.58, "RPBE": 1.09, "range": "0.58 eV, 85% of their mean size (0.07 eV without RPBE)", "signs": "agree"}, "reaction_energy_eV": {"rev-vdW-DF2": -0.08, "r²SCAN+rVV10": -0.05, "optB88-vdW": 0.02, "RPBE": 0.25, "range": "0.33 eV, of values near zero (0.10 eV without RPBE)", "signs": "differ, but only by RPBE's"}, "rates": {"about": "By transition-state theory, at kT/h over the highest in free energy of the top and the two sides, with no tunnelling, diffusion or count of equivalent paths. Where two fragments meet, a constant is per site, and is to be multiplied by both coverages. The adsorbate's atoms vibrate harmonically on a rigid slab, with imaginary modes and those under 50 cm⁻¹ raised to that, which understates the entropy of what is loosely bound.", "°C": [200, 300, 400], "forward": {"rev-vdW-DF2_zero_point_change_to_the_top_eV": -0.12, "rev-vdW-DF2_prefactor_over_the_top_at_300_°C_per_s": "1.9e+11", "log10_rate_constant_per_s": {"rev-vdW-DF2": [4.6, 5.7, 6.6], "r²SCAN+rVV10": [3.9, 5.2, 6.1], "optB88-vdW": [3.9, 5.2, 6.1], "RPBE": [2.9, 4.4, 5.4], "range": [1.7, 1.3, 1.2], "range_without_RPBE": [0.7, 0.5, 0.5]}}, "backward": {"rev-vdW-DF2_zero_point_change_to_the_top_eV": 0.06, "rev-vdW-DF2_prefactor_over_the_top_at_300_°C_per_s": "1.7e+13", "log10_rate_constant_per_s": {"rev-vdW-DF2": [3.8, 5.5, 6.7], "r²SCAN+rVV10": [3.4, 5.2, 6.4], "optB88-vdW": [4.1, 5.8, 6.9], "RPBE": [5.6, 7.0, 7.9], "range": [2.2, 1.8, 1.5], "range_without_RPBE": [0.7, 0.6, 0.5]}}, "from_the_gas": {"about": "Of an ideal gas that is trapped at every collision, and then either leaves or takes this step, on 15 sites a nm².", "collisions_per_site_and_s_at_10_Pa": [20000.0, 18000.0, 17000.0], "log10_chance_per_collision": {"rev-vdW-DF2": [-6.9, -6.0, -5.3], "r²SCAN+rVV10": [-6.7, -5.8, -5.1], "optB88-vdW": [-7.4, -6.4, -5.6], "RPBE": [-12.8, -10.8, -9.4], "range": [6.1, 5.0, 4.3], "range_without_RPBE": [0.7, 0.6, 0.5]}}}, "in_rev-vdW-DF2": {"apart": {"CH4*": "no bond to the slab", "CH3*": "C to 2 Mo; H to 1 Mo", "H*": "H to 4 Mo"}, "along_the_path": {"before": {"eV_against_the_top_on_the_structures_mesh": -0.72, "parting_C1–H3_Å": 1.11, "bonded": "no bond to the slab"}, "top": {"eV_against_the_top_on_the_structures_mesh": 0.0, "parting_C1–H3_Å": 1.53, "bonded": "C to 1 Mo; H to 1 Mo"}, "after": {"eV_against_the_top_on_the_structures_mesh": -0.78, "parting_C1–H3_Å": 3.02, "bonded": "C to 1 Mo; H to 5 Mo"}}, "at_the_top": {"bonds_to_the_slab_Å": {"C1–Mo(s)": [2.35], "H3–Mo(s)": [1.81]}, "own_bonds_Å": {"C1–H2": 1.1, "C1–H4": 1.1, "C1–H5": 1.1}, "bader_charge_e": -0.36, "bader_charges_e": {"C1": -0.26, "H2": 0.01, "H3": -0.13, "H4": 0.01, "H5": 0.0}, "work_function_eV": {"clean": 4.15, "with_it": 4.07}, "d_band_centre_of_the_bonded_atoms_when_clean_eV": -0.25, "largest_move_of_a_slab_atom_Å": 0.13, "wavenumbers_cm-1": "1051i 115 120 170 369 508 729 897 1162 1391 1397 1576 2911 2996 3037", "structure_Å": "C1 0.00 0.00 2.10; H2 0.78 -0.61 2.57; H3 -0.43 -1.02 1.04; H4 0.28 1.06 2.18; H5 -0.95 -0.14 2.62; Mo(s) 0.11 0.14 -0.24"}}, "notes": ["In RPBE the reactant lies above the free molecule at this structure, so that method's rates here mean little.", "No barrier was sought between the gas and its adsorbed state."], "run_times": ["a search for a fragment's poses with the learned potential PET-MAD (113 atoms): 149 s on 16 vCPUs (Intel Xeon).", "a search for a step's saddles with the learned potential PET-MAD (113 atoms): 1,539 s on 16 vCPUs (Intel Xeon).", "rev-vdW-DF2 search for a saddle and its ends in our DFT code, with the learned potential PET-MAD choosing the steps (113 atoms): 1,269 s on 16 vCPUs (AMD EPYC).", "rev-vdW-DF2 relaxation of a slab in our DFT code (108 atoms): 56 s on 16 vCPUs (AMD EPYC).", "rev-vdW-DF2 single point on a slab in our DFT code, with a search for lower electronic states, 3 runs (108 to 113 atoms): 31 to 1,487 s each on 16 vCPUs (AMD EPYC, Intel Xeon).", "r²SCAN+rVV10 single point on a slab in our DFT code, with a search for lower electronic states, 2 runs (108 to 113 atoms): 227 to 525 s each on 16 vCPUs (AMD EPYC, Intel Xeon).", "optB88-vdW single point on a slab in our DFT code, with a search for lower electronic states, 2 runs (108 to 113 atoms): 95 to 149 s each on 16 vCPUs (Intel Xeon).", "RPBE single point on a slab in our DFT code, with a search for lower electronic states, 2 runs (108 to 113 atoms): 99 to 122 s each on 16 vCPUs (AMD EPYC, Intel Xeon).", "searches for saddles and their ends with a learned potential, and not DFT (113 atoms): 28 s on one shared H100.", "rev-vdW-DF2 force constants of an adsorbate by finite differences in our DFT code (113 atoms): 1,902 s on 16 vCPUs (Intel Xeon)."]}